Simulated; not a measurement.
{"what": "The passage of one Cu atom through monolayer 1H-MoTe₂ with one Mo vacancy.", "series": ["Metals through monolayer 1H-MoTe₂ with one Mo vacancy (the metal changes)", "Cu through openings in monolayer 1H-MoTe₂ (the opening changes)", "Cu through sheets with one metal vacancy (the sheet changes)"], "method": "Plane-wave PAW DFT in our DFT code, with a smooth cutoff about 450 eV, Gaussian smearing of 0.01 eV, a dipole correction and a search for lower electronic states at each minimum and top. Structures, and every value that names no other method, are from r²SCAN+rVV10 on Γ alone, at its own lattice constant. The values of HSE06+rVV10, rev-vdW-DF2, RPBE are single points at those structures, and not their own minima or saddles. HSE06's rVV10 has our DFT code's own fitted damping. RPBE has no dispersion. Each value under energies includes the change that r²SCAN+rVV10 gave on a Γ-centred 3×3 k-mesh. The periodic cell is neutral, with one guest, and the sheet free-standing, with no substrate, metal film or field. Energies are static, with no zero-point or thermal terms, and with collinear spin and no spin–orbit coupling.", "search": "The learned potential PET-MAD-S 1.6 proposed the structures: it dropped the atom on up to ten spots of each face (or of one, where they're alike) and put it at 16 random places in the sheet, all within 2.6 Å of the defect's middle, and relaxed 1 way through, of which 1 had its minima relaxed in DFT. The minima and tops given here were then relaxed in r²SCAN+rVV10, with every atom free and the cell fixed, the tops by a climbing elastic band. The atom was also dropped into the widest channel in r²SCAN+rVV10 itself. The path is the lowest over all those hops, which may be joined through copies by symmetry. Hops that looked far lower than the highest weren't climbed. No path was tried on which the atom stays behind in place of one of the sheet's, so a lower route may exist. The landings and the path were chosen on the coarser k-mesh. In choosing the deepest minimum, three more within 0.15 eV of the lowest were also compared on the finer one.", "lab_check": "The barriers are unchecked, as we found no measured one for a metal's passage through a known opening. Against related measurements, mostly on supported sheets or bulk crystals, r²SCAN+rVV10 missed two of our marks. Taking a top under the free atom's energy plus 0.3 eV as passable, it gave 4 of 5 reported outcomes (3 of them inferred with DFT's help), but not the only one that was blocked, Au at bilayer silica. For K on graphene it gave a binding 46% (0.46 eV) stronger, and a height just over 7% lower, than those on graphite, against marks of 25% and 7%. It met our marks on 6 bond lengths in graphene's holes (1.2% off on average; 4 are EXAFS fits of N-doped carbon powders) and on adatoms' sites and magnetism (5 of 6 right, but not Co's site).", "known_errors": "The search can miss a lower path or minimum. A second one, with other random starts and twice the effort, moved 5 of 58 random cases' barriers by over 0.1 eV: one down by 0.4 eV (53%), and four up by 8 to 14%. Another learned potential led DFT to a barrier over 0.1 eV lower in 2 of 27 (by 4 to 5%), and to such a deeper minimum in 1 of 28 (by 7% of its binding). Cells about twice as large moved 10 barriers by 0.05 eV on average (1.5% of their mean, but 45% of the smallest), and their binding energies by up to 7%, though the cases that depend most on the k-mesh weren't among them. In 4 cases VASP, on the same structures, differed by up to 0.02 eV in the barrier (at most 8%) and up to 0.13 eV in the binding energy (29% of that one).", "definitions": "A minimum counts if the guest has pulled none of the sheet's atoms from its place and lies within 3.4 Å of the defect's axis, or else only where no other was found. A landing is the lowest such one that an atom dropped from that side relaxed into, which can lie within the sheet, or at which the proposed paths stopped at over 2.3 Å from the middle on that side, if the way from there has the same top. A barrier is the path's top over that landing, so it leaves out the energy to get away again afterwards. The binding energy is the free atom's and the empty sheet's, less that of the deepest minimum that counts, which needn't lie on the path. A height is over the sheet's middle plane, as that lies about the atom. The solid metal is fcc Cu.", "empty_sheet": {"cell": "Te42Mo20", "unstrained_lattice_constant_A": 3.54, "faces_are_alike": true, "widest_straight_channel_radius_to_the_nuclei_A": 2.06, "cell_moment_muB": {"r²SCAN+rVV10": 4.0, "HSE06+rVV10": 4.0, "rev-vdW-DF2": 4.0, "RPBE": 4.0}, "highest_filled_and_lowest_empty_level_from_the_upper_vacuum_eV": {"r²SCAN+rVV10": [-4.87, -4.43], "HSE06+rVV10": [-5.09, -4.28]}, "about": "This is the lowest form that was found from starts near the plain cut. One whose atoms have hopped to other sites could be lower.", "largest_move_as_the_opening_relaxed_A": 0.32}, "free_atom_moment_muB": {"r²SCAN+rVV10": 1.0, "HSE06+rVV10": 1.0, "rev-vdW-DF2": 1.0, "RPBE": 1.0}, "outcome": "From above the atom relaxes as far as it does from below, so no barrier was found on the way in. What holds it back is the depth of its minimum. In r²SCAN+rVV10 the opening holds the atom 2.9 eV more tightly than the perfect sheet does, so getting away costs more than passing.", "energies": {"barrier_from_above_eV": {"r²SCAN+rVV10": 0.0}, "binding_energy_eV": {"r²SCAN+rVV10": 4.69, "HSE06+rVV10": 4.32, "rev-vdW-DF2": 4.11, "RPBE": 3.45}, "deepest_minimum_over_the_solid_metal_eV": {"r²SCAN+rVV10": -0.56}, "deepest_minimum_over_an_adatom_on_the_perfect_sheet_eV": {"r²SCAN+rVV10": -2.94, "HSE06+rVV10": -2.83, "rev-vdW-DF2": -2.8, "RPBE": -2.69}}, "agreement": {"binding_energy": "The 4 functionals span 1.24 eV (26% of r²SCAN+rVV10's value), and agree on the sign."}, "landing_from_above": {"height_A": -0.0, "nearest_neighbours_A": {"Te": [2.51, 2.51, 2.51, 2.51], "Mo": [2.94, 2.94]}, "guest_hirshfeld_moment_muB": 0.02, "guest_bader_charge_e": 0.12, "largest_move_of_a_sheet_atom_A": 0.24, "cell_moment_muB": {"r²SCAN+rVV10": 3.0, "HSE06+rVV10": 3.0, "rev-vdW-DF2": 3.0, "RPBE": 3.0}, "highest_filled_and_lowest_empty_level_from_the_upper_vacuum_eV": {"r²SCAN+rVV10": [-4.78, -4.37], "HSE06+rVV10": [-5.08, -4.27]}}, "structures": {"about": "Cartesian positions in Å, from r²SCAN+rVV10, of the guest and of 24 of the sheet's atoms about its way.", "cell": [[15.928, 3.065, 0.0], [-10.619, 12.261, 0.0], [0.0, 0.0, 18.0]], "empty": ["Te 1.80 -1.00 1.67", "Te 1.80 -1.00 -1.67", "Mo -1.86 3.22 0.00", "Te 0.00 1.91 1.51", "Te 0.00 1.90 -1.51", "Mo 3.71 -0.03 0.00", "Te 5.37 -1.05 1.85", "Te 5.37 -1.05 -1.85", "Mo 1.85 3.23 0.00", "Te 3.54 2.03 1.79", "Te 3.54 2.03 -1.79", "Te -3.57 -4.09 1.83", "Te -3.57 -4.09 -1.83", "Mo -1.83 -3.14 0.00", "Te 0.00 -4.06 1.80", "Te 0.00 -4.06 -1.80", "Mo -3.72 -0.03 0.00", "Te -1.80 -1.00 1.67", "Te -1.80 -1.00 -1.67", "Te -3.55 2.03 1.79", "Te -3.55 2.03 -1.79", "Mo 1.83 -3.14 0.00", "Te 3.58 -4.09 1.83", "Te 3.57 -4.09 -1.83"], "landing_from_above": ["Cu 0.00 -0.90 0.00", "Te 1.82 -1.05 1.71", "Te 1.82 -1.06 -1.72", "Mo -1.83 3.27 0.00", "Te 0.00 2.11 1.63", "Te 0.00 2.11 -1.62", "Mo 3.70 -0.03 0.00", "Te 5.34 -1.05 1.86", "Te 5.34 -1.05 -1.87", "Mo 1.83 3.27 0.00", "Te 3.52 2.05 1.77", "Te 3.52 2.05 -1.77", "Te -3.57 -4.11 1.83", "Te -3.57 -4.11 -1.83", "Mo -1.82 -3.21 0.00", "Te 0.01 -4.13 1.80", "Te 0.01 -4.13 -1.81", "Mo -3.70 -0.04 0.00", "Te -1.82 -1.06 1.72", "Te -1.82 -1.06 -1.72", "Te -3.52 2.04 1.77", "Te -3.52 2.04 -1.77", "Mo 1.82 -3.21 0.00", "Te 3.57 -4.12 1.83", "Te 3.57 -4.12 -1.83"]}, "run_times": ["relaxation with r²SCAN+rVV10 in our DFT code (3 atoms): 9 s on 8 vCPUs (AMD EPYC).", "starting structures, relaxed by the learned potential PET-MAD-S 1.6 (62 atoms): 40 s on 4 vCPUs (AMD EPYC).", "r²SCAN+rVV10 relaxations in our DFT code, with searches for lower electronic states, 28 runs (62 to 63 atoms): 270 to 2,235 s each on 16 vCPUs (AMD EPYC, Intel Xeon).", "a search for resting places and paths, by the learned potential PET-MAD-S 1.6 (63 atoms): 64 s on 8 vCPUs (Intel Xeon).", "single points in our DFT code, with searches for lower electronic states, by r²SCAN+rVV10, rev-vdW-DF2, RPBE, 6 runs (1 to 63 atoms): 31 to 2,242 s each on 16 vCPUs (AMD EPYC, Intel Xeon, Intel Xeon 6975P-C).", "HSE06+rVV10 single point in our DFT code, started from r²SCAN+rVV10's, with searches for lower electronic states, 3 runs (1 to 63 atoms): 22 to 93 s each on one H200.", "r²SCAN+rVV10 relaxation of the solid metal in our DFT code (1 atoms): 8 s on 8 vCPUs (AMD EPYC)."]}